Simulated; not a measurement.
{"formula": "Ba2AuIn5", "space_group": "Cmcm", "property": "relaxed structure and formation energy", "method": {"name": "r²SCAN", "program": "dft", "known_error": "On alloys and other crystals with few anions or none in our tests, it missed measured formation enthalpies by 0.05 eV per atom and volumes by 1.5% on average. Its competing phases and elements may have used any of our builds. Put on one zero, their energies agreed within 0.13 meV per atom in nine of ten, but about one magnetic run in fifty ended in another state."}, "notes": ["A learned potential took the relaxation's first steps, and DFT finished it. No distortion of lower symmetry was looked for, except any that an order of spins or orbitals brings, so the crystal may be unstable against one.", "The values with spin–orbit coupling rest on a further run, with no atom moved. All the others leave it out.", "The hull is built from a list of measured and predicted phases of these elements, in the same method. Most of those were relaxed by a learned potential and then loosely by DFT, which in a few left the potential's cell as it was.", "In our tests the cohesive energies of 22 transition metals missed by 0.4 eV per atom on average, and a compound carries its elements' errors in proportion.", "The states at the Fermi level are averaged over about 0.1 eV.", "A label such as Ba1 counts that element's sites, in the structure's order.", "The formation energy is relative to bcc Ba, fcc Au and tetragonal In.", "Our list of phases has no other structure of this formula, so none was compared."], "structure": {"cell": {"a": 4.986, "b": 18.821, "c": 10.268}, "sites": [["Ba", "4a", 0, 0, 0], ["Ba", "4c", 0, 0.2001, 0.25], ["Au", "4c", 0, 0.5597, 0.25], ["In", "4c", 0, 0.4133, 0.25], ["In", "8f", 0, 0.1883, 0.6056], ["In", "8f", 0, 0.3546, 0.5274]], "relaxed_in": "r²SCAN", "before_relaxation": {"source": "a calculated one from the Alexandria database", "space_group": "Cmcm", "cell": {"a": 5.014, "b": 18.991, "c": 10.415}, "sites": [["Ba", "4a", 0, 0, 0], ["Ba", "4c", 0, 0.1996, 0.25], ["Au", "4c", 0, 0.5584, 0.25], ["In", "4c", 0, 0.4114, 0.25], ["In", "8f", 0, 0.1896, 0.6052], ["In", "8f", 0, 0.3551, 0.5289]]}}, "values": {"formation_energy_eV_per_atom": -0.582, "energy_above_hull_meV_per_atom": 49, "cohesive_energy_eV_per_atom": 3.02, "band_gap_eV": 0.0, "states_at_fermi_level_per_eV_per_atom": 0.37, "unenhanced_sommerfeld_coefficient_mJ_per_K2_per_mol_of_atoms": 0.87, "density_g_per_cm3": 7.21, "volume_Å3_per_atom": 30.11, "magnetic_order": "none", "formation_energy_with_spin_orbit_eV_per_atom": -0.587, "band_gap_with_spin_orbit_eV": 0.0, "states_at_fermi_level_with_spin_orbit_per_eV_per_atom": 0.36, "dimensions_of_bonding": 3, "is_polar": false, "nearest_neighbours_Å": {"Au–In": 2.76, "In–In": 2.96, "Ba–In": 3.54}, "neighbours": {"Ba1": "10 In (6 at 3.71 and 4 at 3.93 Å) and 4 Au at 3.75 Å", "Ba2": "13 In at 3.54 to 4.07 Å and 2 Au at 3.63 Å", "Au": "3 In (1 at 2.76 and 2 at 2.80 Å) and 6 Ba (2 at 3.63 and 4 at 3.75 Å)", "In1": "1 Au at 2.76 Å, 6 In (2 at 3.06 and 4 at 3.47 Å) and 5 Ba (4 at 3.93 and 1 at 4.01 Å) [distorted cuboctahedron]", "In2": "6 In (3 at 2.96, 1 at 3.23 and 2 at 3.47 Å) and 4 Ba (2 at 3.58, 1 at 3.66 and 1 at 3.71 Å)", "In3": "1 Au at 2.80 Å, 4 In (2 at 2.96, 1 at 3.06 and 1 at 3.23 Å) and 5 Ba (2 at 3.54, 2 at 3.71 and 1 at 4.07 Å)"}, "lowest_mixture_of_other_formulas": [{"formula": "BaAuIn3", "space_group": "I4mm", "share_of_atoms": 0.625, "formation_energy_eV_per_atom": -0.616, "structure_is_by_analogy": true}, {"formula": "BaIn2", "space_group": "Imma", "share_of_atoms": 0.375, "formation_energy_eV_per_atom": -0.655, "structure_is_from": "the Materials Project"}], "energy_above_that_mixture_meV_per_atom": 49}, "notes_on_the_results": {"notes": ["The relaxed crystal is itself among the listed phases, one from Alexandria.", "No moments survive from a start with parallel spins."]}, "run_times": {"relaxation_and_ground_state": ["The learned potential PET-MAD, first guess at the structure, which DFT may not use (16 atoms): 14 s on 4 vCPUs (Intel Xeon).", "r²SCAN single point, 4 runs (16 atoms): from 12 s (80 k-points, light settings) to 2.0 min (80 k-points, spin-polarised, light settings) on 4 vCPUs, summing to 3.6 min.", "r²SCAN relaxation (16 atoms, 80 k-points, 4 steps): 55 s on 4 vCPUs (Intel Xeon).", "r²SCAN single point with band energies (16 atoms, 120 k-points, bands at 118 k-points): 1.9 min on 4 vCPUs (Intel Xeon 6975P-C).", "r²SCAN single point with density of states (16 atoms, 48 k-points, 384-point k-mesh for the density of states): 76 s on 4 vCPUs (Intel Xeon Platinum 8124M).", "r²SCAN+SOC single point with density of states (16 atoms, 48 k-points, 384-point k-mesh for the density of states): 64 s on 16 vCPUs (AMD EPYC).", "Together these used 49 vCPU-minutes."]}}